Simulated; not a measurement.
{"formula": "HfTiO4", "space_group": "I4_1md", "property": "surface energy and band edges", "of": {"face": "(1 0 0)", "termination": "O, with HfTiO2 at 1.30 Å beneath it as cut"}, "method": {"name": "r²SCAN on a slab, with HSE06 for the band edges that are marked so", "program": "dft", "known_error": "In our tests on ten faces, ionisation energies were on average 0.4 eV off in HSE06 and 0.8 in r²SCAN, and up to 1.1 and 1.7 too low (MgO), and seven faces' affinities 0.3 and 0.4 eV off on average, and up to 0.9 and 1.2; the surface energy is untested."}, "notes": ["The band edges are the crystal's own, and leave out the face's states in the gap.", "The cut breaks 4.8 Hf–O (2.06 Å) and 4.8 Ti–O (2.03 Å) bonds per nm², for the two new faces together.", "The slab is bare and stoichiometric. A learned potential (PET-OMat) chose its cut and starting positions, from which r²SCAN relaxed it, with its middle held. A reconstruction may have been missed.", "The values leave out spin–orbit coupling.", "The remaining notes are on the crystal's structure and ground state.", "The gap in r²SCAN is typically 20 to 30% too narrow, by our tests."], "caution": "Some of these results are doubtful; see the notes after them.", "structure": {"cell": {"a": 6.678, "c": 6.177}, "sites": [["Hf", "4a", 0, 0, 0], ["Ti", "4a", 0, 0, 0.4995], ["O", "8b", 0, 0.1923, 0.2641], ["O", "8b", 0, 0.1966, 0.7374]], "relaxed_in": "r²SCAN", "starting_structure": "a calculated one from the Alexandria database", "slab": {"atoms": 72, "thickness_A": 20.0, "surface_cell": {"a": 6.18, "b": 6.68, "gamma": 90.0}}}, "values": {"surface_energy_J_per_m2": 0.91, "ionisation_energy_eV": 7.43, "electron_affinity_eV": 4.65, "ionisation_energy_hse06_eV": 8.19, "electron_affinity_hse06_eV": 4.22, "gap_at_face_eV": 2.67, "empty_surface_states_below_conduction_bottom_eV": 0.11, "tensile_surface_stress_averaged_over_directions_N_per_m": 0.9, "outer_atoms_move_out_from_slab_middle_A": {"O": {"least": -0.04, "greatest": 0.09}}}, "ground_state": {"method": "r²SCAN", "program": "dft", "energy_above_hull_meV_per_atom": 50, "magnetic_order": "none"}, "notes_on_the_results": {"notes": ["The surface energy isn't converged with thickness: a thinner slab gives 0.78 J/m².", "The surface stress isn't converged with thickness: a thinner slab gives 1.7 N/m.", "The remaining notes are on the crystal's structure and ground state.", "Another structure of this formula, one from the Materials Project in space group P1, lies 21 meV per atom below the crystal."]}, "run_times": {"this_property": ["The learned potential PET-OMat, first guess at the structure, which DFT may not use (12 atoms): 8 s on 4 vCPUs (Intel Xeon).", "The learned potential PET-OMat, screening and relaxations of candidate slabs, 2 runs (at most 128 atoms): 57 s (1 face) and 5.9 min (13 faces) on 16 vCPUs (Intel Xeon).", "r²SCAN relaxation in a fixed cell, 4 runs (9 k-points, cell with vacuum): from 24 s (36 atoms, 6 steps) to 49 s (60 atoms, 8 steps) on 16 vCPUs (AMD EPYC), summing to 2.2 min.", "r²SCAN single point, 5 runs: from 10 s (12 atoms, 96 k-points) to 52 s (48 atoms, 12 k-points, cell with vacuum) on 4 vCPUs (AMD EPYC), summing to 2.1 min.", "r²SCAN single point, 3 runs (cell with vacuum): from 16 s (36 atoms, 16 k-points) to 44 s (60 atoms, 16 k-points) on 16 vCPUs (AMD EPYC), summing to 85 s.", "r²SCAN single point with band energies, 2 runs (cell with vacuum): 81 s (72 atoms, 12 k-points, bands at 16 k-points) and 85 s (60 atoms, 16 k-points, bands at 38 k-points) on 16 vCPUs (AMD EPYC).", "r²SCAN single point with band energies, 2 runs (12 atoms, bands at 1 k-point): 6 s (4×4×4 k-mesh) and 7 s (45 k-points) on 4 vCPUs (AMD EPYC).", "HSE06 single point with band energies (12 atoms, 4×4×4 k-mesh, bands at 1 k-point): 23 s on 16 vCPUs (AMD EPYC).", "HSE06 single point, 2 runs (cell with vacuum): 43 s (48 atoms, 4 k-points) and 67 s (36 atoms, 9 k-points) on 16 vCPUs (AMD EPYC).", "Together these used 4.3 vCPU-hours.", "These runs were for 2 cuts of its faces together."]}}